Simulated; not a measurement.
{"formula": "CuZn2(PO4)2", "space_group": "P-1", "property": "effective masses", "method": {"name": "r²SCAN without spin–orbit coupling or phonons, as the bare bands' conductivity masses, averaged over each edge's carriers at 300 K", "program": "The DFT code and BoltzTraP2 26.3.1", "known_error": "We have no test on magnets or on bands as narrow as its electrons' and holes', whose masses depend strongly on the functional, and whose real carriers often hop as small polarons."}, "notes": ["A carrier's mass is the harmonic mean over directions.", "The distance to the next band is the least at one k-point, among the states within 0.1 eV of the edge.", "The moments are held in their order, which a real crystal may have lost at 300 K. Another order, even of nearly the same energy, can halve or double a heavy mass.", "Values are capped at 50 mₑ. A heavier mass is only rough, and the interpolation's noise can make it far too light.", "The remaining notes are on the crystal's structure and ground state.", "r²SCAN can choose the wrong magnetic order, or give one to a crystal that really has none."], "caution": "Some of these results are doubtful; see the notes after them.", "structure": {"cell": {"a": 4.861, "b": 5.207, "c": 6.483, "alpha": 71.48, "beta": 86.68, "gamma": 67.84}, "sites": [["Cu", "1a", 0, 0, 0], ["Zn", "2i", 0.2816, 0.2492, 0.3092], ["P", "2i", 0.3579, 0.3556, 0.7742], ["O", "2i", 0.1452, 0.6662, 0.6593], ["O", "2i", 0.2338, 0.225, 0.9916], ["O", "2i", 0.3358, 0.6379, 0.1727], ["O", "2i", 0.401, 0.1556, 0.633]], "relaxed_in": "r²SCAN", "starting_structure": "a calculated one from the Open Quantum Materials Database"}, "values": {"electron_mass_mₑ": 29, "electron_masses_by_direction_mₑ": {"at 2° from a": 11, "at 4° from the normal to the ab plane": "over 50", "at 23° from the normal to the ac plane": "over 50"}, "electron_density_of_states_mass_mₑ": 20, "effective_density_of_conduction_states_at_300_K_per_cm3": 2.3e+21, "distance_to_the_next_conduction_band_of_its_spin_eV": 2.35, "hole_mass_mₑ": 4.6, "hole_masses_by_direction_mₑ": {"at 5° from a": 2.5, "at 6° from the normal to the ab plane": 5.6, "at 16° from the normal to the ac plane": 14}, "hole_density_of_states_mass_mₑ": 4.3, "effective_density_of_valence_states_at_300_K_per_cm3": 2.3e+20, "distance_to_the_next_valence_band_of_its_spin_eV": 0.29}, "ground_state": {"method": "r²SCAN", "program": "dft", "energy_above_hull_meV_per_atom": 0, "magnetic_order": "antiferromagnetic", "kind_of_order_is_decided_in_this_method": false}, "notes_on_the_results": {"notes": ["Electrons: 10.7 mₑ at 2° from a, 150 at 4° from the normal to the ab plane and 300 at 23° from the normal to the ac plane, with a harmonic mean of 28.8. Their density-of-states mass, with all bands and valleys, is 20.4 mₑ. At the edge's own wavevector, the next band of its spin lies 3.42 eV higher. Among the states within 0.1 eV of the edge, that vertical distance falls to about 2.35 eV.", "The gap of these bands, 1.77 eV, is well under HSE06's, 4.03, but HSE06 can overstate the gaps of such compounds, so either may be the nearer.", "The magnetic cell is twice as large as the crystal's primitive cell. That folds the bands, so the next band can be the same one, brought from another wavevector.", "The remaining notes are on the crystal's structure and ground state.", "The magnetic order is undecided, since the lowest states are too close to rank with confidence.", "The gap depends on the order: in r²SCAN and on the same k-points, another state, with a net moment of 1.0 μB per formula unit, has a gap that is 0.11 eV narrower.", "Without a U, the gap in r²SCAN of a compound with moments on an open d shell can be several times too narrow."]}, "run_times": {"this_property": ["r²SCAN single point with band energies, 5 runs (26 atoms, 160 k-points, spin-polarised): from 21 s (bands at 1 k-point) to 71 s (bands at 300 k-points) on 16 vCPUs (AMD EPYC), summing to 4.5 min.", "BoltzTraP2, band interpolation and Boltzmann transport (26 atoms, 8 bands, 369 irreducible k-points): 5 s on 4 vCPUs (AMD EPYC).", "Together these used 72 vCPU-minutes."]}}